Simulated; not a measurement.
{"formula": "Cs2Pm2US6", "space_group": "C2/m", "property": "Bader charges", "method": {"name": "r²SCAN+rVV10, with Bader's analysis of the density", "program": "our DFT code", "known_error": "In our tests on ten compounds of lanthanides with 4f in the core, our DFT code's charge on the lanthanide was 0.03 to 0.08 e higher than VASP's, and no other element's differed by more."}, "notes": ["A Bader charge is not an oxidation state: in a salt it's usually smaller, and in an alloy it also counts how the atoms share the space.", "Our own script averages the atoms' charges, and gives any maximum of the density on a bond between two like atoms of a non-metal or metalloid to those atoms.", "The values leave out spin–orbit coupling.", "The remaining notes are on the crystal's structure and ground state.", "Pm is calculated as trivalent, with its 4f electrons held in the core, so their moment and levels are left out. Its PAW file is pslibrary's, regenerated with an added f projector that was set by agreement with VASP.", "A partly filled 5f shell has several states in r²SCAN, and a calculation can end in one that is up to 0.1 eV per atom above the lowest, with another gap and another ranking of the magnetic orders.", "The ground state's moments on uranium are the spins alone, without the orbital moments that spin–orbit coupling brings. The real moments on uranium, and their order, may be quite different, or they may vanish.", "r²SCAN puts the filled 5f levels of uranium too high and the empty ones too low, so the real gap may be much wider than r²SCAN's.", "The ground state's values with spin–orbit coupling are our DFT code's without it, plus the changes that VASP finds in r²SCAN, since our DFT code can't add it with our PAW files that hold 4f electrons in the core.", "r²SCAN+rVV10 can choose the wrong magnetic order, or give one to a crystal that really has none."], "caution": "The crystal's structure or ground state is in some doubt; see the notes after the results.", "structure": {"cell": {"a": 7.146, "b": 12.276, "c": 8.501, "beta": 106.53}, "sites": [["Cs", "4g", 0, 0.17, 0], ["Pm", "4h", 0, 0.3346, 0.5], ["U", "2c", 0, 0, 0.5], ["S", "4i", 0.2603, 0, 0.3184], ["S", "8j", 0.2227, 0.1615, 0.6807]], "relaxed_in": "r²SCAN+rVV10", "starting_structure": "a calculated one from the Alexandria database"}, "values": {"mean_charges_e": {"Cs": 0.82, "Pm": 1.95, "U": 2.14, "S": -1.28}, "mean_basin_volumes_Å3": {"Cs": 38.0, "Pm": 18.6, "U": 19.8, "S": 34.1}}, "ground_state": {"method": "r²SCAN+rVV10", "program": "our DFT code", "energy_above_hull_meV_per_atom": 13, "magnetic_order_without_4f_moments": "antiferromagnetic", "kind_of_order_is_decided_in_this_method": false}, "notes_on_the_results": {"notes": ["The basins leave out 6% of the cell, where the density is under 0.001 electrons per bohr³.", "The remaining notes are on the crystal's structure and ground state.", "The magnetic order is undecided, since the lowest states are too close to rank with confidence."]}, "run_times": {"this_property": ["Our DFT code, r²SCAN+rVV10 single point with Bader charges (22 atoms, 64 k-points, spin-polarised): 3.8 min on 16 vCPUs (Intel Xeon)."]}}